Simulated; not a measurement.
{"formula": "W2O3(PO4)2", "space_group": "Pnma", "property": "point defect", "of": {"defect": "interstitial W"}, "method": {"name": "r²SCAN supercell at one k-point, searched from several starting structures in PBEsol, relaxed in VASP, given its energies by single points in our DFT code, corrected for its size, and set against HSE06's band edges", "program": "VASP 6.6.1 for the supercells' structures, with our DFT code for their energies, our DFT code for the band edges and the permittivity, and pydefect 0.10.1 for the correction", "known_error": "This sort of defect wasn't checked systematically, but donors' levels deeper than 0.1 eV were 0.4 eV from measured ones on average, and anion vacancies' 0.6 eV; formation energies were 0.5 eV off for Schottky and Frenkel pairs, nearly all in halides, and a like calculation of neutral oxygen vacancies was 0.8 eV off. All those tests but the oxygen vacancies' had VASP's energies for the supercells, and not our DFT code's. The cells weren't relaxed again in our DFT code, which would usually change the energies only slightly. A capture's relaxation and emission peak are more sensitive to that."}, "notes": ["Charges from +6 to 0 were calculated, in a supercell of 120 atoms whose images lie 10.2 Å apart. There, at one mean-value k-point, away from Γ, VASP relaxed 20 defect structures with PBEsol, and then, with r²SCAN, the best at each charge that the defect held. A relaxation stops, often at its first step in the second functional, once it is predicted to gain under 4 meV more in the first or 8 meV in the second, and that gain is counted. One that runs out of steps may have up to 50 meV left. The size correction (after Kumagai and Oba) uses a static permittivity of 11.0 to 12.2 by axis.", "The remaining notes are on the crystal's structure and ground state.", "The gap in r²SCAN is typically 20 to 30% too narrow, by our tests."], "values": {"host_band_gap_eV": 3.96, "stable_charges": null, "transition_levels": [{"charges": "+6/+5", "above_valence_band_eV": null, "below_conduction_band_eV": null}, {"charges": "+5/+4", "above_valence_band_eV": null, "below_conduction_band_eV": null}, {"charges": "+4/+3", "above_valence_band_eV": 2.72, "below_conduction_band_eV": 1.24}, {"charges": "+3/+2", "above_valence_band_eV": null, "below_conduction_band_eV": null}, {"charges": "+2/+1", "above_valence_band_eV": null, "below_conduction_band_eV": null}, {"charges": "+1/0", "above_valence_band_eV": null, "below_conduction_band_eV": null}], "formation_energy_with_fermi_level_at_valence_band_top_eV": {"+6": null, "+5": null, "+4": -8.02, "+3": -5.3, "+2": null, "+1": null, "0": null}, "formation_energy_with_fermi_level_in_mid_gap_eV": null, "growth_for_these_energies": {"favours_the_defect": "most", "chemical_potentials_from_elements_at_0_K_eV": {"W": -2.58}, "in_equilibrium_with": ["solid W₃O₆(P₂O₇) from the Materials Project", "solid WPO₅ from the Materials Project"]}, "opposite_growth": {"chemical_potentials_from_elements_at_0_K_eV": {"W": -6.5}, "in_equilibrium_with": ["O₂ gas at 1000 K and 1 bar", "solid WO(P₂O₇) from the Materials Project"], "adds_to_formation_energy_eV": 3.92}, "unpaired_electrons": {"+6": 0, "+5": 1, "+4": 2, "+3": 3, "+2": 2, "+1": null}}, "structure": {"cell": {"a": 15.841, "b": 6.256, "c": 8.019}, "sites": [["W", "4c", 0.0606, 0.25, 0.2356], ["W", "4c", 0.1975, 0.25, 0.597], ["P", "4c", 0.2449, 0.25, 0.003], ["P", "4c", 0.4153, 0.25, 0.5915], ["O", "4c", 0.1043, 0.25, 0.6985], ["O", "4c", 0.1525, 0.25, 0.0399], ["O", "4c", 0.157, 0.25, 0.376], ["O", "4c", 0.2617, 0.25, 0.8148], ["O", "4c", 0.3278, 0.25, 0.5176], ["O", "4c", 0.4813, 0.25, 0.453], ["O", "4c", 0.4881, 0.25, 0.1097], ["O", "8d", 0.0683, 0.5556, 0.206], ["O", "8d", 0.2095, 0.556, 0.5818]], "relaxed_in": "r²SCAN", "starting_structure": "a calculated one from the Materials Project"}, "ground_state": {"method": "r²SCAN", "program": "our DFT code", "energy_above_hull_meV_per_atom": 0, "magnetic_order": "none"}, "notes_on_the_results": {"notes": ["Aligned by the mean electrostatic potential, HSE06's valence-band top lies 0.78 eV below r²SCAN's, and its conduction-band bottom 0.39 eV above r²SCAN's, whose gap is 2.79 eV with the supercell's settings. These values leave out spin–orbit coupling, which hardly changes the ground state's gap. Unless it is said below, a deep level stays put while those edges move, so its depth changes by that edge's shift.", "The formation energies and levels are from single points in our DFT code with r²SCAN, at the same k-point, on the structures that VASP relaxed: the perfect cell's and the defect's at charges of +6, +5, +4, +3, +2 and +1. The elements' energies are our DFT code's too, as the chemical potentials are. The structures, the spins, the orbitals that decide which states count, the band masses and the relaxation that follows a capture are VASP's. So are r²SCAN's own gap and band edges above, and the energy by which the perfect crystal traps a carrier, which therefore compares only roughly with the energies here. Any other structure's energy is VASP's, plus the two codes' difference at the nearest of those charges.", "The level (+1/0) isn't given: a further electron may well be held like the one before it, but this method can't show how deeply. It isn't known whether the defect can turn negative. At a charge of +1 the electron has a wide orbital made of the band's own states, so that electron's energy is counted from the conduction-band bottom, and moves with it from r²SCAN to HSE06. It isn't clear whether one of its orbitals shifts with a band edge from r²SCAN to HSE06, which leaves its deepest level unsettled.", "At a charge of +4, with two unpaired electrons and 79% of the atoms' spin on three W, it has 5 O at 1.77 to 2.15 Å, and one O atom has moved 0.8 Å towards it. At a charge of +3, with three unpaired electrons and 86% of the atoms' spin on four W, it has 4 O at 1.80 to 2.07 Å, and one O atom has moved 0.8 Å towards it. At a charge of +5, with one unpaired electron and 74% of the atoms' spin on two W, it has 5 O at 1.74 to 2.09 Å, and one O atom has moved 0.9 Å towards it. At a charge of +6, it has 5 O at 1.74 to 2.08 Å, and one O atom has moved 0.9 Å towards it. At a charge of +1, with one unpaired electron and 50% of the atoms' spin on one W, it has 4 O at 1.82 to 2.08 Å.", "From its element at 0 K, whatever else that would form, it costs 2.58 eV less.", "Where W has a partly filled d or f shell, its levels are less sure, since r²SCAN misplaces such a shell. The spin isn't settled, since with three unpaired electrons the charge of +1 lies only about 0.01 eV higher than with one. At a charge of +6 the correction for the cell's size is 4.2 eV. It takes the charge as a point, and hasn't been tested here at so high a charge, so what rests on that state is less sure than usual.", "These further numbers aren't settled. A state at a charge of 0 isn't counted, since some of the charge is in a band. If it is counted, then by r²SCAN's own states, at +6, +5, +4, +3, +2, +1 and 0, (+1/0) lies 0.72 eV inside the conduction band. A carrier in a wide orbital is counted from its band edge there, and moves with it from r²SCAN to HSE06. The energy of so spread an electron depends on the cell. At its one k-point, the perfect crystal's lowest empty level lies 0.07 eV above the conduction-band bottom.", "The charge +2 may be stable, since it gives way only to a state with a further electron in a wide orbital, which so small a cell favours. So its energy and levels aren't settled.", "These numbers aren't settled, and are only for information. The charges that came out stable are +6, +5, +4, +3, +1 and 0. With the Fermi level at the valence-band top, the formation energy came out at −1.56 eV at a charge of +2, 2.10 eV at +1 and 5.85 eV or less at 0. A bound isn't a run's energy, but that of the next charge with a weakly bound carrier added. Counted from the valence-band top, the runs put the level (+3/+1) at 3.70 eV.", "O₂ is taken as no richer than at 1000 K and 1 bar, and all else is at 0 K. With the Fermi level near enough to the valence-band top its energy is below zero, so it would form until it had pushed the Fermi level back.", "The size correction reaches 4.2 eV, so the energy at a charge of +6, +5 and +4 is less sure. Its structure at a charge of +2 isn't described here, and may differ by bonds that are broken or made. Each charge's spin was chosen at a k-point that splits degenerate levels, and in PBEsol unless another came close there, so a higher one may be the true one. Only its likeliest places were calculated, so a lower one may have been missed. Only the nearest neighbours are listed, so longer bonds may be left out. In such a compound of W, HSE06's gap may be too wide as well as too narrow, and the levels' depths err with it. The edges' error also passes into the formation energies of charged states, and of those with a shallow or localised carrier.", "At one or more charges, the potentials at the distant atoms, on which the correction for the supercell's size is aligned, disagree among themselves. So that correction is unusually uncertain there, and the values that it's likeliest to spoil aren't given."]}, "run_times": {"this_property": ["Our DFT code, r²SCAN single point, 8 runs: from 30 s (60 atoms, 12 k-points) to 4.8 min (121 atoms, 1 k-point, spin-polarised, charged cell) on 4 vCPUs, summing to 14 min.", "Our DFT code, HSE06 single point with band energies (60 atoms, 8 k-points, bands at 2 k-points): 3.2 min on 32 vCPUs (AMD EPYC).", "Our DFT code, r²SCAN single point with band energies (60 atoms, 30 k-points, bands at 4 k-points): 20 s on 16 vCPUs (AMD EPYC).", "Our DFT code, r²SCAN DFPT Γ-point phonons, permittivity and Born charges with their ground state (60 atoms, 12 k-points, further k-points of its own for the field's response): 6.3 min on 16 vCPUs (AMD EPYC).", "pydefect, finite-size charge corrections, 30 runs: 2 to 4 s each on 4 vCPUs (AMD EPYC), summing to 88 s.", "Its runs, timed or not, include those on the perfect crystal, and any on an element, but not those behind its hull of competing phases."]}}